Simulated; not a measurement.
{"molecule": "RuOBr", "what": "The cross section and rate for the ionisation of bromooxoruthenium by electrons, with its polarisability, in the gas", "formula": "BrORu", "about": "Each species is calculated as one molecule in vacuum, in its lowest form found. Molecules are chosen to fill series, and some have never been made.", "series": ["The ions of MOBr, in the gas", "The ions of Ru(O)X, in the gas", "The ions of RuOₙBr, in the gas", "The ions of RuOBrₙ, in the gas"], "method": {"structure": "The lowest form found of the neutral, a quartet, from starts that the learned potential OrbMol-v2 proposed. It was relaxed in ωB97X-D3(BJ), in PySCF.", "cross_section": "The binary-encounter-Bethe (BEB) model of Kim and Rudd (Phys. Rev. A 50, 3954), a formula with no fitted constant, on the binding and kinetic energies of Hartree–Fock orbitals from PySCF 2.15.1. Those are in def2-TZVP. The level with the largest share (46%) of the orbital that ωB97X-D3(BJ)'s ion lacks is moved to ωB97M-V's vertical ionisation energy, as is any that lies above that, and the others keep Hartree–Fock's energies, which are often too deep. The rates depend strongly on those levels, so they're rougher than the peak. It's the total over all the ions that a collision gives, but leaves out excitation followed by autoionisation. Orbitals of like energies are listed together. Atoms beyond Ne have that basis uncontracted, and SBKJC core potentials, after Huo and Kim (Chem. Phys. Lett. 319, 576). Ionisation from those cores is left out.", "on_G₀W₀'s_levels": "The same sum, on ωB97X-D3(BJ)'s orbitals in that basis, with their binding energies from PySCF's G₀W₀ (density-fitted, by analytic continuation), and with no level moved. Each estimates a band of the photoelectron spectrum, without spin–orbit coupling, though beyond about 20 eV a real band often breaks up into satellites. Levels that DFT puts deeper than 40 eV only keep DFT's energies, and are marked so. A level's make-up is Löwdin's, in the free atoms' orbitals. Each spin has levels of its own, which only roughly stand for the ion's multiplets.", "dipole_and_polarisability": "ωB97M-V without its VV10 term, in PySCF, with all electrons in x2c-TZVPPall and diffuse functions. The polarisability is the electronic part alone, from the dipole in small static fields."}, "checks_against_measurements": ["On 1 measured peak cross section of a transition metal's compound, BEB on Hartree–Fock's levels is off by 0.30 Å² (2.0%), but that is too few to judge. BEB on G₀W₀'s levels is off by 9.7%.", "The rates, and the cross sections away from the peak, aren't checked.", "On 23 measured first photoelectron bands of transition metals' compounds (mostly closed shells), G₀W₀ is off by a mean of 0.25 eV (2.6%) and at most 0.7 eV, which passes the limit of 5% that was set beforehand. Their deeper levels aren't checked.", "On 16 measured polarisabilities (of hydrides, halides, three metallocenes and OsO4), ωB97M-V is off by a mean of 0.31 Å³ (3.6%), which passes the limit of 6% that was set beforehand, as do its trends. It had no case like this one, so this counts as unchecked."], "doubts": ["Some of these results are doubtful; see the notes after them."], "vertical_ionisation_energy_eV": {"ωB97M-V": 9.54, "PBE0-D3(BJ)": 9.48, "r²SCAN-D4": 9.26, "B2GP-PLYP-D3(BJ)": 9.18, "CCSD(T)": 9.34}, "Hartree–Fock_orbitals_[binding_eV,kinetic_eV,electrons]": [[10.4, 30.1, 1], [10.5, 29.5, 2, "moved to the ionisation energy"], [10.9, 18.7, 1], [10.9, 30.2, 1], [12.2, 23.7, 1], [12.5, 51.4, 1], [12.7, 69.1, 1], [12.8, 56.1, 1], [14.6, 56.8, 1], [15.0, 55.7, 1], [15.0, 66.3, 1], [15.8, 67.2, 2], [17.5, 69.8, 1], [18.2, 63.0, 2], [27.1, 14.2, 2], [33.6, 81.9, 1], [35.0, 84.6, 1], [59.2, 60.1, 3], [65.7, 60.0, 2], [67.2, 59.7, 1], [87.1, 37.3, 1], [92.9, 37.1, 1], [560.5, 794.6, 2]], "BEB_cross_section_Å²": {"10 eV": 0.0705, "12 eV": 0.63, "15 eV": 1.94, "20 eV": 4.17, "30 eV": 7.09, "50 eV": 9.37, "70 eV": 9.84, "100 eV": 9.61, "200 eV": 7.77, "500 eV": 4.66, "1000 eV": 2.85}, "its_peak": {"eV": 74, "Å²": 9.85}, "BEB_rate_coefficient_for_Maxwellian_electrons_m³_per_s": {"kT = 2 eV": {"value": 3.3e-16, "with_the_methods'_highest_and_lowest_ionisation_energies": [3.3e-16, 3.7e-16]}, "kT = 3 eV": {"value": 2.5e-15, "with_the_methods'_highest_and_lowest_ionisation_energies": [2.5e-15, 2.7e-15]}, "kT = 5 eV": {"value": 1.5e-14, "with_the_methods'_highest_and_lowest_ionisation_energies": [1.5e-14, 1.6e-14]}, "kT = 10 eV": {"value": 7.4e-14, "with_the_methods'_highest_and_lowest_ionisation_energies": [7.4e-14, 7.6e-14]}}, "on_G₀W₀'s_levels": {"G₀W₀_levels_[binding_eV,kinetic_eV,electrons,make-up]": [[9.4, 53.0, 1, "36% Ru 4d, 24% O 2p"], [9.4, 54.4, 1, "46% Br 4p, 34% Ru 4d"], [9.5, 43.4, 1, "54% Br 4p, 42% Ru 4d"], [10.5, 29.4, 1, "77% Br 4p"], [10.5, 57.6, 1, "47% Ru 4d, 27% Br 4p"], [10.6, 22.5, 1, "89% Br 4p"], [11.2, 43.2, 1, "58% Ru 4d, 41% Br 4p"], [11.5, 44.2, 1, "48% Br 4p, 25% Ru 4d"], [11.6, 29.9, 1, "68% Br 4p, 20% O 2p"], [12.0, 51.4, 1, "70% Ru 4d, 27% Br 4p"], [12.7, 51.7, 1, "64% Ru 4d, 30% Br 4p"], [12.9, 56.2, 1, "60% O 2p, 38% Ru 4d"], [13.3, 49.8, 1, "44% O 2p, 38% Ru 4d"], [14.0, 68.0, 1, "58% O 2p, 31% Ru 4d"], [14.8, 64.0, 2, "52% O 2p, 42% Ru 4d"], [15.1, 61.3, 1, "46% O 2p, 46% Ru 4d"], [23.6, 14.5, 2, "93% Br 4s"], [28.0, 83.8, 1, "85% O 2s"], [29.4, 85.5, 1, "86% O 2s"], [53.7, 60.7, 2, "100% Ru 4p", "DFT's"], [55.7, 60.2, 3, "98% Ru 4p", "DFT's"], [57.0, 59.8, 1, "97% Ru 4p", "DFT's"], [77.8, 37.4, 1, "98% Ru 4s", "DFT's"], [79.7, 37.5, 1, "98% Ru 4s", "DFT's"], [524.3, 793.9, 2, "100% O 1s", "DFT's"]], "BEB_cross_section_Å²": {"10 eV": 0.0927, "12 eV": 0.763, "15 eV": 2.42, "20 eV": 5.06, "30 eV": 8.34, "50 eV": 10.9, "70 eV": 11.4, "100 eV": 11.1, "200 eV": 8.94, "500 eV": 5.33, "1000 eV": 3.25}, "its_peak": {"eV": 74, "Å²": 11.4}, "BEB_rate_coefficient_for_Maxwellian_electrons_m³_per_s": {"kT = 2 eV": 4e-16, "kT = 3 eV": 3.1e-15, "kT = 5 eV": 1.8e-14, "kT = 10 eV": 8.7e-14}, "agreement": "Its first level, at 9.38 eV, is 2% below ωB97M-V's vertical ionisation energy. Its peak is 16% above that on Hartree–Fock's levels, and its rate at kT = 3 eV is 23% above theirs."}, "in_ωB97M-V": {"dipole_moment_D": 2.82, "mean_polarisability_Å³": 9.53}, "atoms_in_ωB97X-D3(BJ)_Å": "Ru 0.000 0.000 0.000; O -0.336 -1.625 0.101; Br 1.866 1.003 1.038", "notes_on_the_results": {"doubts": ["The methods disagree on the spin of RuOBr: the doublet is lower in ωB97M-V, by up to 0.02 eV. The relaxed RuOBr is taken as the quartet in every method.", "In r²SCAN-D4, RuOBr⁺ at the neutral's structure slid away from the electronic state that it started in.", "The run of RuOBr⁺ at the neutral's structure with spin–orbit coupling didn't converge in its own spin, so its values lack that shift."]}, "run_times": ["ωB97X-D3(BJ) relaxations of a neutral species, with its vibrations, and its single points in four functionals and with spin–orbit coupling, and its ions at that structure, its Hartree–Fock orbitals and its dipole in small fields, in PySCF (3 atoms): 2,145 s on 4 vCPUs (AMD EPYC).", "ωB97X-D3(BJ) single points of a neutral and its cation, with the neutral's Hartree–Fock orbitals and G0W0 levels, in PySCF (3 atoms): 92 s on 4 vCPUs (Intel Xeon)."]}